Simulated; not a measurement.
{"formula": "Li2Pt(OH)6", "space_group": "P-3", "property": "spin–orbit splittings at the band edges", "method": {"name": "r²SCAN with spin–orbit coupling", "program": "dft", "known_error": "In our tests on 11 semiconductors with no atom heavier than tellurium, r²SCAN's split-off energies were typically 5% under the measured ones (in Carrier and Wei, arXiv:cond-mat/0403409), while its gaps are usually too narrow, and its spin splittings have had only one test against measurement (Sakano et al., arXiv:1205.3005)."}, "notes": ["The bands, and so the gap, were made self-consistent with spin–orbit coupling, with no atom moved.", "The crystal has an inversion, which with time reversal keeps every level twofold, so no band's spins are split.", "The remaining notes are on the crystal's structure and ground state.", "In our tests on compounds of Rh, Ir, Pd, Pt or Au with oxygen or a halogen, the gap in r²SCAN+rVV10 was typically 30 to 50% narrower than HSE06's, which may itself be too wide."], "values": {"r²SCAN_gap_without_the_coupling_eV": 3.1, "r²SCAN_gap_with_the_coupling_eV": 3.07, "valence_top_at": "M", "conduction_bottom_at": "L", "valence_spin_splitting_meV": 0, "valence_spin_splitting_coefficient_α_eV_Å": 0, "conduction_spin_splitting_meV": 0, "conduction_spin_splitting_coefficient_α_eV_Å": 0}, "structure": {"cell": {"a": 5.315, "c": 4.45}, "sites": [["Li", "2d", "1/3", "2/3", 0.0447], ["Pt", "1a", 0, 0, 0], ["O", "6g", -0.0073, 0.3168, 0.2423], ["H", "6g", 0.138, 0.7743, 0.5879]], "relaxed_in": "r²SCAN+rVV10", "starting_structure": "a calculated one from the Materials Project"}, "ground_state": {"method": "r²SCAN+rVV10", "program": "dft", "energy_above_hull_meV_per_atom": 0, "magnetic_order": "none"}, "notes_on_the_results": {"notes": ["Without the coupling, neither edge is a threefold level that lies clear of the other bands, so no split-off energy is given."]}, "run_times": {"this_property": ["r²SCAN single point, 2 runs (15 atoms): 7 s (96 k-points) and 12 s (384 k-points) on 4 vCPUs (AMD EPYC).", "r²SCAN single point with band energies, 3 runs (15 atoms, 96 k-points): from 8 s (bands at 64 k-points) to 16 s (bands at 116 k-points) on 4 vCPUs (AMD EPYC), summing to 32 s.", "r²SCAN+SOC single point with band energies (15 atoms, 96 k-points, with a search for the band edges over many further k-points): 9 s on 16 vCPUs (AMD EPYC).", "Together these used 5.8 vCPU-minutes."]}}